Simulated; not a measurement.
{"molecule": "GaCl2(NiPr2)", "what": "The cross section and rate for the ionisation of dichloro(diisopropylamido)gallium by electrons, with its polarisability, in the gas", "formula": "C6H14Cl2GaN", "ligands": {"NiPr2": "diisopropylamido"}, "about": "Each species is calculated as one molecule in vacuum, in its lowest form found. Molecules are chosen to fill series, and some have never been made.", "series": ["The ions of MCl2(NiPr2), in the gas", "The ions of Ga(NiPr2)X2, in the gas", "The ions of GaCl2X, in the gas"], "method": {"structure": "The lowest form found of the neutral, a singlet, from starts that the learned potential OrbMol-v2 proposed. It was relaxed in ωB97X-D3(BJ), in PySCF.", "cross_section": "The binary-encounter-Bethe (BEB) model of Kim and Rudd (Phys. Rev. A 50, 3954), a formula with no fitted constant, on the binding and kinetic energies of Hartree–Fock orbitals from PySCF 2.15.1. Those are in def2-TZVP. The level with the largest share (99%) of the orbital that ωB97X-D3(BJ)'s ion lacks is moved to ωB97M-V's vertical ionisation energy, as is any that lies above that, and the others keep Hartree–Fock's energies, which are often too deep. The rates depend strongly on those levels, so they're rougher than the peak. It's the total over all the ions that a collision gives, but leaves out excitation followed by autoionisation. Orbitals of like energies are listed together. Atoms beyond Ne have that basis uncontracted, and SBKJC core potentials, after Huo and Kim (Chem. Phys. Lett. 319, 576). Ionisation from those cores is left out.", "on_G₀W₀'s_levels": "The same sum, on ωB97X-D3(BJ)'s orbitals in that basis, with their binding energies from PySCF's G₀W₀ (density-fitted, by analytic continuation), and with no level moved. Each estimates a band of the photoelectron spectrum, without spin–orbit coupling, though beyond about 20 eV a real band often breaks up into satellites. Levels that DFT puts deeper than 40 eV only keep DFT's energies, and are marked so. A level's make-up is Löwdin's, in the free atoms' orbitals.", "dipole_and_polarisability": "ωB97M-V without its VV10 term, in PySCF, with all electrons in x2c-TZVPPall and diffuse functions. The polarisability is the electronic part alone, from the dipole in small static fields."}, "checks_against_measurements": ["On 13 measured peak cross sections of main-group molecules (etchants, CO2 and halides of Si, Ga, Ge and Sn), BEB on Hartree–Fock's levels is off by a mean of 1.54 Å² (20.6%), and it misses the limits that were set beforehand (20% in values, 50% in their differences, and 85% of those with the right sign). Its mean signed error is -9.8%, and its largest is 3.71 Å². Its differences between related molecules are 38% off, and 10 of the 11 that are clearly not zero have the right sign. On those 13, BEB on G₀W₀'s levels is off by 22.7%, and misses the limits too. On 7 more (alcohols, oxides of nitrogen and C2H2), which are too few to judge, the two are off by 12.5% and 20.6%, or 16.1% and 19.5% with a rough value for SiMe4.", "The rates, and the cross sections away from the peak, aren't checked.", "On 240 measured photoelectron bands up to 20 eV, of 50 small closed-shell molecules with no metal (matched in order), G₀W₀ is off by a mean of 0.24 eV (1.6%) and at most 1.0 eV, which passes the limit of 3% that was set beforehand. On 58 measured first bands of closed shells, many with heavy atoms, G₀W₀ is off by a mean of 0.15 eV (1.3%) and at most 0.5 eV, which passes the limit of 3% that was set beforehand. Radicals' aren't checked.", "On 16 measured polarisabilities (of hydrides, halides, three metallocenes and OsO4), ωB97M-V is off by a mean of 0.31 Å³ (3.6%), which passes the limit of 6% that was set beforehand, as do its trends. It had no case like this one, so this counts as unchecked."], "vertical_ionisation_energy_eV": {"ωB97M-V": 8.43, "PBE0-D3(BJ)": 8.24, "r²SCAN-D4": 8.14, "B2GP-PLYP-D3(BJ)": 8.43}, "Hartree–Fock_orbitals_[binding_eV,kinetic_eV,electrons]": [[9.9, 46.1, 2, "moved to the ionisation energy"], [11.9, 35.4, 2], [12.3, 28.8, 2], [12.5, 24.5, 2], [12.7, 30.1, 2], [13.0, 22.7, 2], [13.2, 33.3, 4], [13.7, 27.8, 2], [13.8, 32.1, 4], [14.6, 28.3, 4], [14.8, 26.5, 2], [15.5, 27.6, 4], [16.3, 27.5, 6], [17.3, 29.9, 2], [18.4, 28.5, 2], [20.7, 36.9, 2], [22.5, 35.6, 2], [25.5, 34.9, 4], [26.9, 45.2, 2], [28.8, 37.5, 2], [29.1, 33.4, 2], [29.4, 29.0, 2], [32.3, 152.5, 2], [33.4, 342.7, 8], [33.9, 234.6, 2], [124.5, 166.7, 6], [180.4, 88.5, 2], [305.8, 435.9, 12], [423.2, 601.9, 2]], "BEB_cross_section_Å²": {"10 eV": 0.248, "12 eV": 0.568, "15 eV": 2.53, "20 eV": 8.27, "30 eV": 16.8, "50 eV": 24.1, "70 eV": 25.8, "100 eV": 25.2, "200 eV": 20.2, "500 eV": 12.0, "1000 eV": 7.38}, "its_peak": {"eV": 76, "Å²": 25.8}, "BEB_rate_coefficient_for_Maxwellian_electrons_m³_per_s": {"kT = 2 eV": {"value": 4.8e-16, "with_the_methods'_highest_and_lowest_ionisation_energies": [4.8e-16, 5.4e-16]}, "kT = 3 eV": {"value": 4.1e-15, "with_the_methods'_highest_and_lowest_ionisation_energies": [4.1e-15, 4.3e-15]}, "kT = 5 eV": {"value": 2.9e-14, "with_the_methods'_highest_and_lowest_ionisation_energies": [2.9e-14, 3e-14]}, "kT = 10 eV": {"value": 1.7e-13, "with_the_methods'_highest_and_lowest_ionisation_energies": [1.7e-13, 1.7e-13]}}, "on_G₀W₀'s_levels": {"G₀W₀_levels_[binding_eV,kinetic_eV,electrons,make-up]": [[8.8, 47.8, 2, "66% N 2p"], [11.1, 36.0, 2, "46% Cl 3p, 23% C 2p"], [11.5, 30.6, 2, "83% Cl 3p"], [11.7, 25.5, 2, "99% Cl 3p"], [11.9, 31.1, 2, "35% Cl 3p, 33% C 2p"], [12.2, 23.3, 2, "83% Cl 3p"], [12.4, 33.8, 4, "55% C 2p, 23% H 1s"], [12.9, 31.7, 2, "60% C 2p, 32% H 1s"], [12.9, 32.2, 4, "42% Cl 3p, 25% C 2p"], [13.7, 29.0, 4, "48% C 2p, 31% H 1s"], [14.0, 27.0, 2, "58% C 2p, 37% H 1s"], [14.5, 29.1, 4, "57% C 2p, 27% H 1s"], [15.1, 28.8, 4, "62% C 2p, 23% H 1s"], [15.3, 26.2, 2, "39% C 2p, 25% Cl 3p"], [16.0, 30.9, 2, "48% C 2p"], [16.9, 30.0, 2, "54% C 2p"], [18.6, 38.6, 2, "30% C 2p, 24% H 1s"], [20.1, 37.0, 2, "29% C 2s, 27% H 1s"], [22.6, 35.9, 4, "48% C 2s, 33% H 1s"], [23.3, 56.4, 2, "35% C 2s, 21% H 1s"], [24.4, 107.0, 2, "55% Cl 3s, 24% Ga 3d"], [25.0, 72.1, 2, "31% Cl 3s, 30% C 2s"], [25.0, 83.3, 2, "37% Cl 3s, 23% C 2s"], [26.9, 307.8, 2, "85% Ga 3d"], [27.2, 252.6, 4, "72% Ga 3d, 22% Cl 3s"], [27.2, 353.5, 4, "100% Ga 3d"], [28.2, 68.2, 2, "36% N 2s, 28% C 2s"], [106.4, 165.5, 6, "100% Ga 3p", "DFT's"], [157.2, 87.9, 2, "99% Ga 3s", "DFT's"], [279.9, 435.5, 12, "99% C 1s", "DFT's"], [392.3, 601.4, 2, "100% N 1s", "DFT's"]], "BEB_cross_section_Å²": {"10 eV": 0.175, "12 eV": 0.623, "15 eV": 3.57, "20 eV": 10.3, "30 eV": 19.6, "50 eV": 27.2, "70 eV": 28.8, "100 eV": 28.0, "200 eV": 22.3, "500 eV": 13.3, "1000 eV": 8.12}, "its_peak": {"eV": 74, "Å²": 28.8}, "BEB_rate_coefficient_for_Maxwellian_electrons_m³_per_s": {"kT = 2 eV": 5.7e-16, "kT = 3 eV": 5.1e-15, "kT = 5 eV": 3.6e-14, "kT = 10 eV": 1.9e-13}, "agreement": "Its first level, at 8.75 eV, is 4% above ωB97M-V's vertical ionisation energy. Its peak is 11% above that on Hartree–Fock's levels, and its rate at kT = 3 eV is 25% above theirs."}, "in_ωB97M-V": {"dipole_moment_D": 3.19, "mean_polarisability_Å³": 20.4}, "atoms_in_ωB97X-D3(BJ)_Å": "Ga 0.000 0.000 0.000; Cl -0.174 2.102 0.304; Cl 0.270 -1.145 1.773; C 0.889 0.251 -3.761; C -0.301 0.250 -2.796; C -1.624 -0.021 -3.518; N -0.093 -0.667 -1.665; C 0.035 -2.102 -1.957; C -1.097 -2.909 -1.317; C 1.413 -2.634 -1.556; H 1.819 0.497 -3.227; H 1.021 -0.730 -4.246; H 0.739 0.997 -4.557; H -0.368 1.261 -2.363; H -1.790 0.723 -4.313; H -1.635 -1.017 -3.989; H -2.468 0.033 -2.813; H -0.057 -2.212 -3.049; H -1.028 -3.974 -1.590; H -2.076 -2.528 -1.644; H -1.051 -2.843 -0.217; H 1.560 -2.556 -0.466; H 2.208 -2.059 -2.053; H 1.524 -3.695 -1.832", "run_times": ["ωB97X-D3(BJ) relaxations of a neutral species, with its vibrations, and its single points in four functionals and with spin–orbit coupling, and its ions at that structure, its Hartree–Fock orbitals and its dipole in small fields, in PySCF (24 atoms): 952 s on 16 vCPUs (AMD EPYC).", "ωB97X-D3(BJ) single points of a neutral and its cation, with the neutral's Hartree–Fock orbitals and G0W0 levels, in PySCF (24 atoms): 456 s on 16 vCPUs (AMD EPYC)."]}